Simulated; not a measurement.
{"formula": "KLa2CuSe4", "space_group": "Cmcm", "property": "spin–orbit splittings at the band edges", "method": {"name": "r²SCAN with spin–orbit coupling", "program": "dft", "known_error": "In our tests on 11 semiconductors with no atom heavier than tellurium, r²SCAN's split-off energies were typically 5% under the measured ones (in Carrier and Wei, arXiv:cond-mat/0403409), while its gaps are usually too narrow, and its spin splittings have had only one test against measurement (Sakano et al., arXiv:1205.3005)."}, "notes": ["The bands, and so the gap, were made self-consistent with spin–orbit coupling, with no atom moved.", "The crystal has an inversion, which with time reversal keeps every level twofold, so no band's spins are split.", "Coordinates of k are in the reciprocal axes of the conventional cell.", "The remaining notes are on the crystal's structure and ground state.", "r²SCAN+rVV10 puts Cu's and Ag's filled d levels too high, so such a compound's gap is typically 0.6 to 1.1 eV too narrow, and can close."], "caution": "Some of these results are doubtful; see the notes after them.", "structure": {"cell": {"a": 4.267, "b": 14.525, "c": 14.644}, "sites": [["K", "4c", 0, 0.1075, 0.25], ["La", "8f", 0, 0.3648, 0.0627], ["Cu", "4c", 0, 0.8403, 0.25], ["Se", "4a", 0, 0, 0], ["Se", "4c", 0, 0.4336, 0.25], ["Se", "8f", 0, 0.2657, 0.6187]], "relaxed_in": "r²SCAN+rVV10", "starting_structure": "a calculated one, made by putting other elements into a structure from the Materials Project or the Crystallography Open Database and relaxing it with the learned potential PET-OMat"}, "values": {"r²SCAN_gap_without_the_coupling_eV": 1.21, "r²SCAN_gap_with_the_coupling_eV": 1.19, "valence_top_at": "Γ", "conduction_bottom_at": "zone-boundary point k = (0, 1, 0)", "valence_spin_splitting_meV": 0, "valence_spin_splitting_coefficient_α_eV_Å": 0, "conduction_spin_splitting_meV": 0, "conduction_spin_splitting_coefficient_α_eV_Å": 0}, "ground_state": {"method": "r²SCAN+rVV10", "program": "dft", "energy_above_hull_meV_per_atom": 7, "magnetic_order": "none"}, "notes_on_the_results": {"notes": ["Without the coupling, the valence edge at Γ has three levels within 104 meV. With it, the second pair of levels there lies 53 meV lower than the first, and the third 162 meV lower. The closest fit to one threefold level has a split-off energy of 116 meV. That doesn't count as a value, since without the coupling another level lies only 130 meV beyond them, and may be among those pairs.", "Without the coupling, the conduction edge isn't a threefold level that lies clear of the other bands, so it gets no split-off energy."]}, "run_times": {"this_property": ["r²SCAN single point, 2 runs (16 atoms): 20 s (24 k-points) and 34 s (80 k-points) on 4 vCPUs (Intel Xeon).", "r²SCAN single point with band energies (16 atoms, 24 k-points, bands at 60 k-points): 24 s on 16 vCPUs (Intel Xeon).", "r²SCAN single point with band energies (16 atoms, 24 k-points, bands at 10 k-points): 27 s on 4 vCPUs (Intel Xeon).", "r²SCAN+SOC single point with band energies (16 atoms, 24 k-points, with a search for the band edges over many further k-points): 34 s on 16 vCPUs (Intel Xeon).", "Together these used 21 vCPU-minutes."]}}